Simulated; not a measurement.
{"formula": "CaFe4Sb12", "space_group": "Im-3", "property": "sound speeds, the Debye temperature, and rough estimates of the thermal conductivity", "method": {"name": "Christoffel's equation for sound, starting from the crystal as relaxed in optB86b-vdW", "program": "VASP 6.6.1", "run_in": "optB86b-vdW", "by_quantity": ["Debye temperature, longitudinal speed of sound, transverse speed of sound: optB86b-vdW, from the elastic constants"], "in_general": "The elastic constants, from strained cells in the ground state's own method, give the speeds and the Debye temperature. Cahill's model gives the conductivity of a glass, and Slack's formula a rough one for the crystal, with no scattering calculated and the anharmonicity guessed from Poisson's ratio. In our test on 51 measured crystals, with r²SCAN's elastic constants, Slack's was typically off by a factor of 2.6, either way. The ground state's own program gives the stresses. Our own scripts fit the elastic constants to them, and apply the published formulas."}, "structure": {"cell": {"a": 9.142}, "sites": [["Ca", "2a", 0, 0, 0], ["Fe", "8c", 0.25, 0.25, 0.25], ["Sb", "24g", 0, 0.1615, 0.3342]], "relaxed_in": "optB86b-vdW", "starting_structure": "a calculated one from the Materials Project"}, "values": {"longitudinal_sound_speed_of_a_polycrystal_in_km/s": 4.54, "shear_sound_speed_of_a_polycrystal_in_km/s": 2.59, "Debye_mean_of_the_sound_speeds_in_km/s": 2.85, "highest_sound_speed_in_any_direction_in_km/s": 4.97, "lowest_sound_speed_in_any_direction_in_km/s": 2.27, "acoustic_impedance_of_a_polycrystal_in_MRayl": 34.0, "Debye_temperature_from_the_elastic_constants_in_K": 300, "least_lattice_thermal_conductivity_at_300_K_by_Cahill's_model_in_W/(m_K)": 0.64, "lattice_thermal_conductivity_at_300_K_by_Slack's_formula_in_W/(m_K)": null}, "notes_on_the_results": {"notes": ["Sound, from the elastic constants by VASP's optB86b-vdW: in a polycrystal 4.54 km/s lengthwise and 2.59 in shear, from a bulk modulus of 87.6 GPa, a shear modulus of 50.2 GPa and a density of 7.50 g/cm³. Its acoustic impedance is 34.0 MRayl.", "The three waves' speeds in km/s are 4.97, 2.27 and 2.27 along a. Over all directions they range from 2.27 to 4.97.", "Debye temperature: 300 K, from a mean speed of 2.85 km/s, which is over the single crystal's directions and weights the slowest waves most.", "Cahill's model gives 0.64 W/(m K) at 300 K for the conductivity that its lattice would have as a glass, which is roughly the least that it could have.", "In optB86b-vdW it is a metal, whose electrons carry and scatter heat, so Slack's estimate is left out."]}, "run_times": {"this_calculation": ["The learned potential PET-OMat, finite-difference Hessian to precondition DFT's relaxation, 3 runs (17 atoms): 13 s each on 4 vCPUs (AMD EPYC), summing to 39 s.", "VASP, optB86b-vdW relaxation in a fixed cell for the elastic constants, 3 runs (17 atoms, 8×8×8 k-mesh, spin-polarised): from 18 min (2 steps) to 3.0 h (4 steps) on 32 vCPUs, summing to 5.8 h.", "Together these used 185 vCPU-hours."]}}